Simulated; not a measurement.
{"formula": "Ag2MgFeF7", "space_group": "Imma", "property": "surface energy and band edges", "of": {"face": "(0 1 3)", "terminations": ["half a plane of F, with F at 0.09 Å beneath it as cut", "half a plane of F, with 2 F at 0.15 Å, 2 F at 0.33 Å and AgMg2Fe at 0.98 Å beneath it as cut"]}, "method": {"name": "r²SCAN+U (U = 2.5 eV on Fe) on a slab", "program": "dft"}, "notes": ["The cut leaves half of one plane on each side, and a face that ends in a whole plane can have very different values.", "The slab's two sides differ, so its energy and stress are their means, and any pair of numbers is in the order of the terminations.", "With a U, the d or f electrons at a face may have several states, and no other was sought.", "The slab is bare and stoichiometric. A learned potential (PET-OMat) chose its cut.", "The remaining notes are on the crystal's structure and ground state.", "In our tests on five chlorides and bromides, the gap in r²SCAN with a U was up to 1.5 eV too narrow. We have tested no fluoride, whose gap may be several eV too narrow.", "r²SCAN+U can choose the wrong magnetic order, or give one to a crystal that really has none."], "caution": "Some of these results are doubtful; see the notes after them.", "values": {"mean_surface_energy_J_per_m2": null, "ionisation_energy_eV": null, "electron_affinity_eV": null}, "structure": {"cell": {"a": 7.309, "b": 10.3, "c": 7.69}, "sites": [["Ag", "4a", 0, 0, 0], ["Ag", "4c", 0.25, 0.25, 0.25], ["Mg", "4d", 0.25, 0.25, 0.75], ["Fe", "4b", 0, 0, 0.5], ["F", "4e", 0, 0.25, 0.8387], ["F", "8h", 0, 0.0943, 0.2784], ["F", "16j", 0.1928, 0.1155, 0.5734]], "relaxed_in": "r²SCAN+U (U = 2.5 eV on Fe)", "starting_structure": "a guess, made by putting other elements into another crystal's structure, and relaxing or resizing it with learned potentials", "slab": {"atoms": 176, "thickness_A": 19.9, "surface_cell": {"a": 7.31, "b": 16.34, "gamma": 77.1}}}, "ground_state": {"method": "r²SCAN+U", "program": "dft", "energy_above_hull_meV_per_atom": 2, "magnetic_order": "antiferromagnetic"}, "notes_on_the_results": {"notes": ["As cut, the slab has an electric field inside, from a polar cut or from charge that passes between its sides, and it wasn't relaxed. Another termination of this face needn't have one. Such a field tilts a slab's levels, and makes its energy depend on its thickness. So its figures are unreliable, and none is given as a value.", "The cut breaks 6.0 Ag–F (2.35 to 2.60 Å), 4.3 Mg–F (1.98 Å) and 2.6 Fe–F (1.93 to 1.96 Å) bonds per nm², besides 8.6 Ag–F (2.86 to 2.88 Å) contacts, for the two new faces together."], "on_the_method": {"known_error": "None applies, since it gives no value."}}, "run_times": {"this_property": ["The learned potential PET-OMat, first guess at the structure, which DFT may not use (22 atoms): 8 s on 4 vCPUs (AMD EPYC).", "The learned potential PET-OMat, screening and relaxations of candidate slabs, 5 runs: from 3.0 min (at most 194 atoms, 2 faces) to 10 min (at most 96 atoms, 11 faces) on 16 vCPUs, summing to 25 min.", "r²SCAN+U single point, 29 runs (spin-polarised): from 10 s (22 atoms, 45 k-points) to 14 min (66 atoms, 64 k-points, cell with vacuum) on 16 vCPUs, summing to 1.9 h.", "r²SCAN+U single point, 2 runs (spin-polarised, cell with vacuum): 38 min (176 atoms, 32 k-points) and 42 min (132 atoms, 40 k-points) on 32 vCPUs (Intel Xeon).", "r²SCAN+U single point (22 atoms, 36 k-points, spin-polarised): 21 s on 4 vCPUs (AMD EPYC).", "r²SCAN+U relaxation in a fixed cell, 4 runs (spin-polarised, cell with vacuum): from 2.1 min (110 atoms, 3 k-points, 5 steps) to 5.9 min (132 atoms, 6 k-points, 7 steps) on 16 vCPUs (AMD EPYC), summing to 17 min.", "r²SCAN+U single point with band energies, 2 runs (spin-polarised, cell with vacuum): 7.9 min (132 atoms, 6 k-points, bands at 17 k-points) and 16 min (176 atoms, 9 k-points, bands at 15 k-points) on 16 vCPUs (AMD EPYC).", "r²SCAN+U single point with band energies (22 atoms, 3×3×3 k-mesh, bands at 1 k-point, spin-polarised): 13 s on 4 vCPUs (AMD EPYC).", "HSE06 single point with band energies (22 atoms, 3×3×3 k-mesh, bands at 5 k-points, spin-polarised): 51 s on 16 vCPUs (AMD EPYC).", "HSE06 single point, 2 runs (2 k-points, spin-polarised, cell with vacuum): 3.4 min (88 atoms) and 4.5 min (110 atoms) on 16 vCPUs (AMD EPYC).", "Together these used 93 vCPU-hours.", "These runs were for 8 cuts of its faces together."]}}